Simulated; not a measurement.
{"formula": "FeCr2S4", "space_group": "Fd-3m", "property": "relaxed structure and ground state", "method": {"name": "optB86b-vdW", "program": "VASP 6.6.1", "in_general": "The crystal is relaxed with density functional theory in VASP, a plane-wave PAW code, using optB86b-vdW, a nonlocal van der Waals functional, with spin. DFT starts from a learned potential's guess (PET-MAD or PET-OMat) where that lies near the starting structure, and from the starting structure too where the guess goes far. A few collinear magnetic orders are tried wherever a moment survives, and the relaxation keeps the starting symmetry unless such an order lowers it. All this is at 0 K, for perfectly ordered crystals, without zero-point energy, spin–orbit coupling or a Hubbard U. VASP gives the energies, forces and stresses, and our own optimiser moves the atoms and the cell, with the stress corrected for the finite cutoff.", "caveats": ["This functional's exchange is a GGA's, which makes a magnetic insulator's gap far too narrow, or closes it. In our test rev-vdW-DF2 gave NiCl₂ 1.0 eV, where HSE06 gave 4.2.", "The ground state's runs didn't search the filling of the open d or f shell, so a state of lower energy, perhaps with a gap, may have been missed."]}, "notes": ["This functional's exchange is a GGA's, which makes a magnetic insulator's gap far too narrow, or closes it. In our test rev-vdW-DF2 gave NiCl₂ 1.0 eV, where HSE06 gave 4.2."], "structure": {"origin_choice": 2, "cell": {"a": 9.826}, "sites": [["Fe", "8a", 0.125, 0.125, 0.125], ["Cr", "16d", 0.5, 0.5, 0.5], ["S", "32e", 0.2574, 0.2574, 0.2574]], "relaxed_in": "optB86b-vdW", "starting_structure": "a measured one from the Crystallography Open Database", "before_relaxation": {"space_group": "Fd-3m", "origin_choice": 2, "cell": {"a": 9.998}, "sites": [["Fe", "8a", 0.125, 0.125, 0.125], ["Cr", "16d", 0.5, 0.5, 0.5], ["S", "32e", 0.258, 0.258, 0.258]]}}, "values": {"volume_Å3_per_atom": 16.94, "density_g_per_cm3": 4.03, "band_gap_eV": 0.0, "magnetic_order": "ferrimagnetic", "net_spin_moment_μB_per_formula_unit": 2.01, "largest_atomic_spin_moment_μB": 2.86}, "measured": ["Measured at an unlisted temperature: a = 9.998 Å (Riedel et al., Journal of Solid State Chemistry, 1981; COD 9012149). The relaxed volume is 5.1% smaller. In the measured cell, the relaxed fractional coordinates put every atom within 0.01 Å of its measured place."], "notes_on_the_results": {"notes": ["Relaxed FeCr₂S₄: space group Fd-3m, 14 atoms in the primitive cell, 16.94 Å³ per atom, 4.03 g/cm³", "Neighbours: Fe has 4 S at 2.25 Å [FeS₄ tetrahedron]. Cr has 6 S at 2.39 Å [CrS₆ octahedron, angles 86 to 94°]. S has 1 Fe at 2.25 Å and 3 Cr at 2.39 Å. The shortest Cr–Cr distance is 3.47 Å.", "Elemental Fe couldn't be calculated in optB86b-vdW, so there is no formation energy.", "Magnetism: ferrimagnetic, with a net moment of 2.01 μB per formula unit (μ₀M = 0.198 T). Spins are parallel out to 3.47 Å, and opposed in all of the Cr–Fe pairs at 4.07 Å and in none of the Fe–Fe pairs at 4.25 Å. The moments within atomic spheres, whose radii are about 0.4 of each atom's shortest bond and so grow with it, are Fe −2.86, Cr 2.52, S −0.10 μB.", "This is the lowest state found from 18 collinear starts. On the structure relaxed from parallel spins, rougher runs with fewer k-points give the states these energies in meV per Fe or Cr atom, by the share of pairs that are opposed: this order (none of Cr–Cr at 3.51 Å and all of Cr–Fe at 4.11 Å), −152; half of Cr–Cr at 3.51 Å and 3/4 of Cr–Fe at 4.11 Å, −114; none of Cr–Cr at 3.51 Å and half of Cr–Fe at 4.11 Å, −100; parallel, 0. With each relaxed and with the full k-points, this state lies 161 meV per Fe or Cr atom below parallel spins. The list leaves out further states, from −93 up.", "Band gap (optB86b-vdW): none, so it is a metal. The density of states at the Fermi level, averaged over about 0.1 eV, is 0.50 per eV per atom. Its spin polarisation is 96%, in favour of the majority spin. It is on the verge of being a half-metal, and isn't counted as one: the minority spin has a gap of 0.08 eV, with the Fermi level within 0.05 eV of its lower edge."]}, "run_times": {"this_calculation": ["VASP, optB86b-vdW single point, 22 runs (14 atoms): from 53 s (5×5×5 k-mesh, light settings) to 7.8 min (6×6×6 k-mesh, spin-polarised) on 16 vCPUs, summing to 80 min.", "VASP, optB86b-vdW single point (28 atoms, 64 k-points, spin-polarised, light settings): 8.5 min on 32 vCPUs (AMD EPYC).", "The learned potential PET-OMat, finite-difference Hessian to precondition DFT's relaxation, 2 runs (14 atoms): 9 to 10 s each on 4 vCPUs (AMD EPYC).", "VASP, optB86b-vdW relaxation, 2 runs (14 atoms, 5×5×5 k-mesh, spin-polarised, 4 steps): 5.7 to 6.6 min each on 16 vCPUs (AMD EPYC).", "VASP, optB86b-vdW single point with band energies (14 atoms, 6×6×6 k-mesh, bands at 33 k-points, spin-polarised): 8.1 min on 16 vCPUs (AMD EPYC).", "Together these used 31 vCPU-hours."]}}